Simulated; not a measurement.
{"formula": "NaSmSe2", "space_group": "R-3m", "property": "point defect", "of": {"defect": "interstitial H"}, "method": {"name": "r²SCAN+rVV10 supercell at one k-point, searched from several starting structures in PBEsol, corrected for its size, and set against HSE06's band edges", "program": "VASP 6.6.1, with our DFT code for the band edges and the permittivity, and pydefect 0.10.1 for the correction", "known_error": "Hydrogen's levels were 0.07 eV from measured ones on average in eight semiconductors; formation energies were 0.5 eV off for Schottky and Frenkel pairs, nearly all in halides, and a like calculation of neutral oxygen vacancies was 0.8 eV off."}, "notes": ["Charges from +1 to −1 were calculated, in a supercell of 48 atoms whose images lie 11.1 Å apart. There, at one mean-value k-point, away from Γ, VASP relaxed ten defect structures with PBEsol, and then, with r²SCAN+rVV10, the best at each charge that the defect held. A relaxation stops, often at its first step in the second functional, once it is predicted to gain under 4 meV more in the first or 8 meV in the second, and that gain is counted. One that runs out of steps may have up to 50 meV left. The size correction (after Kumagai and Oba) uses a static permittivity of 9.2 to 16.2 by axis.", "The competing phases have Sm only as trivalent, so a real phase with another valence could raise the defect's least cost.", "H₂ is taken as no richer than at 1000 K and 1 bar, and all else is at 0 K.", "Only its likeliest places were calculated, so a lower one may have been missed. Only the nearest neighbours are listed, so longer bonds may be left out. HSE06 often makes so wide a gap too narrow, by a few tenths of an eV or, in the widest, by over 2 eV, so levels may lie further from one edge or both than is given, and one just inside the true gap may be missed. The edges' error also passes into the formation energies of charged states, and of those with a shallow or localised carrier.", "The remaining notes are on the crystal's structure and ground state.", "Sm is calculated as trivalent, with its 4f electrons held in the core, so their moment and levels are left out. Its PAW file is pslibrary's, regenerated with an added f projector that was set by agreement with VASP.", "Sm's empty 4f level may really lie below the conduction band, and narrow the gap.", "The gap in r²SCAN+rVV10 is usually too narrow, unless a real 4f level lies inside it."], "values": {"host_band_gap_eV": 2.54, "stable_charges": [1, -1], "transition_levels": [{"charges": "+1/-1", "above_valence_band_eV": 1.41, "below_conduction_band_eV": 1.13}], "formation_energy_with_fermi_level_at_valence_band_top_eV": {"+1": 0.58, "-1": 3.41}, "formation_energy_with_fermi_level_in_mid_gap_eV": 1.85, "growth_for_these_energies": {"favours_the_defect": "most", "chemical_potentials_from_elements_at_0_K_eV": {"H": -0.71}, "in_equilibrium_with": ["H₂ gas at 1000 K and 1 bar"]}}, "structure": {"cell": {"a": 4.191, "c": 20.617}, "sites": [["Na", "3a", 0, 0, 0], ["Sm", "3b", 0, 0, 0.5], ["Se", "6c", 0, 0, 0.2458]], "relaxed_in": "r²SCAN+rVV10", "starting_structure": "a calculated one from the Materials Project"}, "ground_state": {"method": "r²SCAN+rVV10", "program": "our DFT code", "energy_above_hull_meV_per_atom": 0, "magnetic_order_without_4f_moments": "none"}, "notes_on_the_results": {"notes": ["Aligned by the mean electrostatic potential, HSE06's valence-band top lies 0.27 eV below r²SCAN+rVV10's, and its conduction-band bottom 0.17 eV above r²SCAN+rVV10's, whose gap is 2.10 eV with the supercell's settings. The 4f electrons of Sm are held in the core, so any band edge, level or trapping that they would bring is left out. Unless it is said below, a deep level stays put while those edges move, so its depth changes by that edge's shift.", "The level (+1/−1) takes more than one electron at once (negative U), and there the charge 0 lies 0.45 eV higher with its electron self-trapped (and its self-interaction taken out).", "At a charge of +1, it has 1 Se at 1.53 Å. At a charge of −1, it has 3 Sm at 2.28 Å, 1 Se at 2.66 Å and 1 Na at 2.68 Å.", "The following capture's numbers are only for information, and aren't settled, since one of its two states is never stable. At a charge of 0 the defect can capture a hole from the valence-band top, which frees 1.86 eV. The atoms then move, by 4.8 amu^½ Å in mass-weighted distance, and give 1.14 eV to phonons, so the emission peaks at 0.72 eV. Of that relaxation, 0.16 eV is the correction for the cell's size, mostly for the ions' polarisation beyond it. The motion and its forces are only those within the cell. By the forces that set off that motion, the phonons' mean energy is 91 meV, and so the Huang–Rhys factor is 13. That makes the band 0.76 eV wide at half its height in the cold, and 0.78 eV at 300 K. The two states' parabolas cross 0.11 eV up, which is the classical barrier to capture without light. Any error in HSE06's gap passes into these energies. This capture is at the level (+1/0), 1.86 eV above the valence-band top and 0.68 eV below the conduction-band bottom. That isn't among the levels above, since the state at a charge of 0 misses being stable by 0.45 eV where it comes nearest. In that state the electron traps itself. 29% of its orbital is on one Se, with 19% on one H and 13% on one Sm nearby. The Se's bond to H, of 1.53 Å, lengthens by 0.35 Å, its 3 bonds to Sm, of 3.06 to 3.19 Å, shorten by between 0.12 and 0.17 Å, and its 3 bonds to Na, of 3.07 to 3.16 Å, change by between −0.10 and +0.04 Å. The Se moves 0.22 Å relative to those neighbours.", "With the Fermi level at the valence-band top, the formation energy is 2.45 eV at a charge of 0. By these runs that charge is never stable.", "The remaining notes are on the crystal's structure and ground state.", "An estimate puts this formula's other structure higher. It rests on a stored DFT result in VASP's r²SCAN+rVV10, shifted by a fit to the scale of our DFT code's r²SCAN+rVV10. Only the shift depends on a structure that a learned potential relaxed."]}, "run_times": {"this_property": ["Our DFT code, r²SCAN single point, 2 runs (4 atoms): 6 s (108 k-points) and 8 s (392 k-points) on 4 vCPUs (AMD EPYC).", "Our DFT code, r²SCAN single point with band energies, 3 runs (4 atoms): from 5 s (196 k-points, bands at 4 k-points) to 9 s (108 k-points, bands at 68 k-points) on 4 vCPUs (AMD EPYC), summing to 20 s.", "Our DFT code, HSE06 single point with band energies (4 atoms, 108 k-points, bands at 1 k-point): 18 s on 16 vCPUs (AMD EPYC).", "Our DFT code, r²SCAN DFPT Γ-point phonons, permittivity and Born charges with their ground state (4 atoms, 196 k-points, 256-point k-mesh for the field's response in a reduced basis, 1,944-point k-mesh for the sum of the electric susceptibility): 4.8 min on 4 vCPUs (AMD EPYC).", "pydefect, finite-size charge corrections, 14 runs: 2 to 4 s each on 4 vCPUs (AMD EPYC), summing to 32 s.", "Its runs, timed or not, include those on the perfect crystal, and any on an element, but not those behind its hull of competing phases."]}}